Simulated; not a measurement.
{"formula": "Sr2Ir5Si4", "space_group": "Fmmm", "property": "plasma frequency and Fermi velocity", "method": {"name": "r²SCAN", "program": "The DFT code and BoltzTraP2 26.3.1", "known_error": "In our tests on 28 metals, its plasma frequencies missed the measured ones by 13% in the median and were mostly too high, most of all in the magnets Fe and FeSn, at 1.7 and 2.6 times the measured."}, "notes": ["The sums over the Fermi surface are at 300 K, without spin–orbit coupling. The plasma frequency is Drude's, unscreened. All electrons are taken to have one mean free path λ, which isn't calculated. Correlations that make electrons heavier are left out."], "caution": "Some of these results are doubtful; see the notes after them.", "structure": {"cell": {"a": 5.703, "b": 10.063, "c": 13.8}, "sites": [["Sr", "8i", 0, 0, 0.3716], ["Ir", "4a", 0, 0, 0], ["Ir", "8e", 0.25, 0.25, 0], ["Ir", "8f", 0.25, 0.25, 0.25], ["Si", "16m", 0, 0.1634, 0.1275]], "relaxed_in": "r²SCAN", "starting_structure": "a calculated one from the Alexandria database"}, "values": {"plasma_frequency_eV": 4.07, "rms_fermi_velocity_1e5_m_per_s": 5.3, "resistivity_times_mean_free_path_1e-16_ohm_m2": 18.2, "lowest_plasma_frequency_eV": 2.08, "highest_plasma_frequency_eV": 6.0, "resistivity_times_mean_free_path_along_best_axis_1e-16_ohm_m2": 9.86, "resistivity_times_mean_free_path_along_worst_axis_1e-16_ohm_m2": 45.9}, "ground_state": {"method": "r²SCAN", "program": "dft", "energy_above_hull_meV_per_atom": 49, "magnetic_order": "none"}, "notes_on_the_results": {"notes": ["The plasma frequency is 6.00 eV along c, 3.06 along a and 2.08 along b, with a root mean square of 4.07. On their own k-mesh, these sums have 0.41 states per eV and atom at the Fermi level.", "The resistivity times λ is 9.86 × 10⁻¹⁶ Ω m² along c, 24.0 along a and 45.9 along b, with a harmonic mean of 18.2.", "A check of the slopes at some points suggests that the interpolation makes the plasma frequency about 4% too low."]}, "run_times": {"this_property": ["r²SCAN single point with band energies, 20 runs (11 atoms, 240 k-points): from 10 s (bands at 95 k-points) to 31 s (bands at 1,300 k-points) on 16 vCPUs, summing to 7.7 min.", "BoltzTraP2, band interpolation and Boltzmann transport, 4 runs (11 atoms, 4 bands): from 3 s (95 irreducible k-points) to 10 s (1,323 irreducible k-points) on 4 vCPUs (AMD EPYC), summing to 23 s.", "BoltzTraP2, band interpolation and Boltzmann transport, 2 runs (11 atoms, 4 bands): 45 s (3,900 irreducible k-points) and 9.9 min (10,780 irreducible k-points) on 32 vCPUs (AMD EPYC).", "Together these used 7.8 vCPU-hours."]}}